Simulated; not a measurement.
{"material": "amorphous Al₆₁Hf₂₀Zr₁₀Sr₉ oxide", "family": "amorphous high-κ oxides", "design": {"base": "Al", "second": "Zr", "second_percent": 10, "third": "Hf", "third_percent": 20, "fourth": "Sr", "fourth_percent": 9, "nitrogen": 0}, "nominal_atomic_percent": {"Al": 23.42, "Hf": 7.68, "O": 61.61, "Sr": 3.45, "Zr": 3.84}, "method": "One cell of this glass, which learned potentials quenched from the melt and DFT then relaxed. One cell's values scatter about the glass's. Springs kept the hot anions from pairing. So fast a quench leaves more disorder than a real glass has, and the composition may really crystallise or unmix. VASP then calculated the cells in r²SCAN+rVV10 at one k-point, without spin. A cell counts as relaxed if no force is over 0.15 eV/Å. A learned potential proposes how the ions follow a strain or a field, and directions in which it slides are pinned. That can leave one cell's modulus a fifth too high. The moduli are Voigt's averages, an upper bound. Neighbours are counted within 1.32 times the cation's usual distance to its three nearest anions, and their means are over the cations. The mean bond length averages each kind of bond's median. The formation energy is from the elements' crystals and molecules, whose runs had their own cutoff and k-meshes, with no correction. The electrons' responses are plain r²SCAN's. The spectrum is of independent electrons on a finer mesh, with the empty bands raised by HSE06's shift. Tauc's line is fitted where α is 30,000 to 200,000 per cm, and no gap is given where it ends well below the cells' lowest transitions. The index is at 633 nm, from ε∞ in a finite field, with that spectrum's dispersion.", "check_against_measurements": {"summary": "Against measurements on dense films and bulk glasses of oxides and oxynitrides, this method's mean error, and its root-mean-square error in a change, were: density 1% low and 5% (45 cases); Young's modulus 18% low and 21% (29 cases); index 1% high and 3% (34 cases); dielectric constant κ 3% low and 37% (76 cases); Tauc gap 13% low and 23% (31 cases, and 1 with no value). Over amorphous materials of all sorts, they were 1% high and 2% for 50 bond lengths, and 1% high and 13% for 53 coordination numbers. No formation energy or thermal conductivity was compared.", "properties": {"density": {"bar": "met", "least_change_taken_as_resolved": "12%"}, "Young's modulus": {"bar": "missed, with an error in a change of 21% (23% among films), against a bar of 11% and 64% for predicting no change", "least_change_taken_as_resolved": "26%"}, "refractive index": {"bar": "missed, with an error in a change of 4.1% among films, against a bar of 3.5% and 19% for predicting no change", "least_change_taken_as_resolved": "7%"}, "dielectric constant κ": {"bar": "missed, with an error in a change of 37% (45% among films), against a bar of 15% and 90% for predicting no change", "least_change_taken_as_resolved": "57%"}, "Tauc gap": {"bar": "missed, with an error in a change of 23%, against a bar of 9% and 39% for predicting no change", "least_change_taken_as_resolved": "26%"}, "mean bond length": {"bar": "missed, with an error in a change of 2.7% among films, against a bar of 2% and 22% for predicting no change", "least_change_taken_as_resolved": "4%"}, "mean coordination number": {"bar": "missed, with an error in a change of 13% (15% among films), against a bar of 10% and 69% for predicting no change", "least_change_taken_as_resolved": "17%"}}}, "atoms_in_the_cell": {"Al": 24, "Hf": 8, "O": 64, "Sr": 4, "Zr": 4}, "density_g_per_cm3": 5.175, "youngs_modulus_gpa": 138.642, "mean_coordination": 5.45, "mean_bond_length_angstrom": 2.025, "formation_energy_ev_per_atom": -3.396, "bulk_modulus_gpa": 113.167, "shear_modulus_gpa": 53.496, "failures": [], "structure_from_the_learned_potential": {"cubic_cell_side_angstrom": 10.704, "positions_angstrom": {"Al": [[6.874, 3.905, 6.36], [0.073, 0.561, 8.601], [1.143, 6.822, 6.161], [0.923, 5.639, 2.147], [2.613, 9.848, 9.163], [3.308, 5.679, 4.386], [8.677, 9.841, 10.386], [1.844, 3.597, 5.927], [10.555, 4.862, 7.954], [9.731, 2.594, 6.133], [9.704, 0.601, 3.678], [7.827, 8.908, 4.944], [8.309, 8.296, 8.517], [8.835, 10.475, 6.835], [1.643, 2.515, 2.88], [8.937, 4.761, 0.117], [4.016, 1.419, 0.75], [7.041, 0.441, 1.491], [8.541, 6.681, 6.381], [9.504, 1.672, 0.924], [1.176, 8.594, 3.434], [9.348, 6.486, 3.334], [8.888, 3.511, 3.132], [4.117, 7.768, 6.549]], "Hf": [[5.45, 2.335, 3.749], [2.848, 6.734, 9.139], [5.522, 0.555, 6.68], [1.253, 0.086, 1.276], [4.988, 9.727, 3.968], [3.429, 7.792, 1.748], [4.21, 3.286, 8.534], [5.362, 9.414, 10.089]], "O": [[1.637, 8.804, 1.571], [4.146, 9.406, 5.954], [7.17, 9.427, 9.249], [7.24, 4.864, 10.41], [4.281, 9.931, 8.521], [10.123, 1.081, 6.963], [3.428, 2.688, 10.299], [7.419, 0.675, 7.26], [10.28, 9.831, 0.574], [9.137, 7.941, 10.058], [5.069, 9.03, 1.795], [9.491, 10.026, 8.6], [5.546, 0.489, 0.361], [6.192, 7.429, 10.503], [2.051, 6.395, 0.576], [8.45, 3.468, 6.855], [0.98, 8.162, 5.105], [9.025, 3.375, 1.28], [6.552, 8.132, 3.816], [2.483, 7.358, 7.181], [9.017, 10.278, 4.961], [2.821, 0.045, 10.69], [1.732, 2.483, 4.601], [6.022, 2.493, 5.752], [7.14, 3.775, 3.586], [3.09, 8.977, 3.486], [1.975, 5.314, 5.476], [4.505, 4.395, 3.948], [8.834, 7.363, 4.737], [1.463, 8.398, 9.447], [9.556, 2.306, 4.389], [8.181, 0.903, 10.697], [6.465, 9.953, 5.414], [4.528, 6.69, 5.158], [2.408, 6.393, 3.054], [0.067, 1.438, 10.182], [1.724, 4.045, 2.058], [7.204, 5.562, 5.699], [5.963, 4.262, 7.847], [3.029, 3.084, 7.053], [4.996, 2.553, 1.825], [7.807, 6.208, 2.513], [0.321, 3.598, 6.785], [4.348, 0.891, 4.788], [4.194, 5.185, 9.574], [1.645, 0.095, 8.082], [5.28, 1.699, 8.357], [5.077, 6.473, 2.263], [0.232, 1.754, 2.06], [10.313, 5.724, 0.727], [10.062, 4.892, 3.384], [4.82, 7.198, 8.058], [8.376, 8.625, 6.756], [7.84, 6.621, 8.057], [0.532, 10.322, 3.363], [10.702, 7.349, 2.585], [6.129, 0.524, 3.035], [9.659, 4.18, 9.296], [2.733, 1.344, 2.103], [7.64, 9.456, 1.197], [10.246, 6.247, 6.844], [1.393, 5.359, 8.686], [8.575, 1.004, 2.38], [3.74, 8.142, 10.436]], "Sr": [[4.06, 4.553, 1.24], [2.034, 10.697, 5.618], [7.566, 2.433, 8.955], [1.144, 3.633, 10.413]], "Zr": [[0.249, 7.782, 0.262], [6.736, 7.741, 1.672], [6.178, 5.951, 9.069], [6.181, 5.758, 3.936]]}}, "structure_relaxed_by_dft": {"cubic_cell_side_angstrom": 10.697, "positions_angstrom": {"Al": [[6.872, 3.906, 6.365], [0.074, 0.537, 8.593], [1.132, 6.818, 6.155], [0.925, 5.627, 2.141], [2.633, 9.833, 9.155], [3.301, 5.673, 4.378], [8.663, 9.828, 10.392], [1.838, 3.597, 5.923], [10.531, 4.856, 7.952], [9.729, 2.59, 6.135], [9.706, 0.609, 3.672], [7.821, 8.904, 4.932], [8.316, 8.303, 8.509], [8.821, 10.47, 6.816], [1.634, 2.507, 2.881], [8.93, 4.754, 0.128], [4.015, 1.419, 0.755], [7.034, 0.456, 1.497], [8.53, 6.681, 6.375], [9.496, 1.664, 0.926], [1.178, 8.594, 3.428], [9.355, 6.486, 3.334], [8.889, 3.509, 3.133], [4.116, 7.758, 6.538]], "Hf": [[5.439, 2.331, 3.759], [2.846, 6.727, 9.125], [5.514, 0.545, 6.69], [1.251, 0.086, 1.258], [4.986, 9.718, 3.962], [3.423, 7.788, 1.738], [4.209, 3.293, 8.529], [5.357, 9.416, 10.098]], "O": [[1.638, 8.806, 1.559], [4.14, 9.391, 5.934], [7.162, 9.42, 9.248], [7.232, 4.87, 10.423], [4.298, 9.931, 8.495], [10.117, 1.074, 6.963], [3.435, 2.692, 10.299], [7.415, 0.681, 7.26], [10.259, 9.818, 0.589], [9.118, 7.934, 10.067], [5.059, 9.025, 1.782], [9.479, 9.999, 8.588], [5.548, 0.501, 0.369], [6.162, 7.433, 10.497], [2.061, 6.394, 0.57], [8.455, 3.478, 6.854], [0.979, 8.157, 5.097], [9.026, 3.371, 1.286], [6.549, 8.132, 3.804], [2.481, 7.351, 7.168], [9.01, 10.279, 4.95], [2.847, 0.042, 10.684], [1.726, 2.477, 4.602], [6.023, 2.499, 5.752], [7.14, 3.774, 3.583], [3.082, 8.965, 3.476], [1.966, 5.314, 5.467], [4.497, 4.387, 3.943], [8.825, 7.358, 4.73], [1.456, 8.395, 9.438], [9.549, 2.309, 4.391], [8.18, 0.898, 10.688], [6.459, 9.942, 5.41], [4.523, 6.682, 5.147], [2.412, 6.381, 3.039], [0.079, 1.407, 10.186], [1.722, 4.033, 2.048], [7.197, 5.561, 5.697], [5.965, 4.259, 7.852], [3.034, 3.096, 7.041], [4.999, 2.554, 1.825], [7.818, 6.203, 2.506], [0.325, 3.589, 6.793], [4.342, 0.891, 4.794], [4.191, 5.186, 9.571], [1.651, 0.085, 8.079], [5.275, 1.702, 8.358], [5.08, 6.477, 2.264], [0.224, 1.742, 2.069], [10.312, 5.717, 0.729], [10.066, 4.89, 3.378], [4.817, 7.191, 8.046], [8.358, 8.622, 6.742], [7.835, 6.627, 8.052], [0.531, 10.317, 3.356], [0.009, 7.348, 2.581], [6.121, 0.524, 3.038], [9.645, 4.171, 9.3], [2.727, 1.343, 2.101], [7.616, 9.461, 1.198], [10.235, 6.236, 6.832], [1.374, 5.37, 8.686], [8.565, 1.001, 2.381], [3.726, 8.155, 10.409]], "Sr": [[4.056, 4.552, 1.239], [2.035, 10.682, 5.612], [7.552, 2.428, 8.959], [1.147, 3.617, 10.396]], "Zr": [[0.249, 7.77, 0.263], [6.739, 7.73, 1.667], [6.176, 5.957, 9.074], [6.179, 5.744, 3.924]]}}, "run_times": ["melt and quench on the learned potential PET-MAD-S 1.6 (with VASP's single points, to correct its pressure), 6 runs (101 to 104 atoms): 6,960 to 12,617 s each on 4 vCPUs (AMD EPYC).", "r²SCAN+rVV10 relaxation in VASP, 6 runs (101 to 104 atoms): 306 to 499 s each on 16 vCPUs (AMD EPYC, Intel Xeon).", "r²SCAN response to a field in VASP, 4 runs (101 to 104 atoms): 696 to 1,537 s each on 16 vCPUs (AMD EPYC, Intel Xeon).", "r²SCAN+rVV10 force constants in VASP, 4 runs (101 to 104 atoms): 661 to 1,053 s each on 16 vCPUs (AMD EPYC).", "r²SCAN+rVV10 elastic constants in VASP, 6 runs (101 to 104 atoms): 695 to 1,332 s each on 16 vCPUs (AMD EPYC, Intel Xeon).", "HSE06 levels in VASP, 4 runs (101 to 104 atoms): 152 to 328 s each on 16 vCPUs (AMD EPYC, Intel Xeon).", "r²SCAN optical spectrum in VASP, 4 runs (101 to 104 atoms): 467 to 663 s each on 16 vCPUs (AMD EPYC)."]}